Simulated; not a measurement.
{"material": "amorphous Ge₂₉Sn₂₇In₂₃Zn₂₁ oxide", "family": "amorphous oxide semiconductors", "design": {"base": "Sn", "second": "In", "second_percent": 23, "third": "Ge", "third_percent": 29, "fourth": "Zn", "fourth_percent": 21}, "nominal_atomic_percent": {"Ge": 10.84, "In": 8.6, "O": 62.62, "Sn": 10.09, "Zn": 7.85}, "method": "One cell of this glass, which learned potentials quenched from the melt and DFT then relaxed. One cell's values scatter about the glass's. Springs kept the hot anions from pairing. So fast a quench leaves more disorder than a real glass has, and the composition may really crystallise or unmix. VASP then calculated the cells in r²SCAN+rVV10 at one k-point, without spin. A cell counts as relaxed if no force is over 0.15 eV/Å. A learned potential proposes how the ions follow a strain or a field, and directions in which it slides are pinned. That can leave one cell's modulus a fifth too high. The moduli are Voigt's averages, an upper bound. Neighbours are counted within 1.32 times the cation's usual distance to its three nearest anions, and their means are over the cations. The mean bond length averages each kind of bond's median. The formation energy is from the elements' crystals and molecules, whose runs had their own cutoff and k-meshes, with no correction. The electrons' responses are plain r²SCAN's. ε∞ is from our DFT code, by perturbation theory on a 3×3×3 mesh, with the cells as VASP had relaxed them. The ions' part of κ is VASP's, with Born charges from a finite field at one k-point. The spectrum is VASP's, of independent electrons on a 3×3×3 mesh, with the empty bands raised by HSE06's shift. Tauc's line is fitted where α is 30,000 to 200,000 per cm, and no gap is given where it ends well below the cells' lowest transitions. The index is at 633 nm, from our DFT code's ε∞, with that spectrum's dispersion.", "check_against_measurements": {"summary": "Against measurements on dense films and bulk glasses of oxides and oxynitrides, this method's mean error, and its root-mean-square error in a change, were: density 1% low and 5% (45 cases); Young's modulus 18% low and 21% (29 cases); index 1% high and 3% (34 cases); dielectric constant κ 3% low and 37% (76 cases); Tauc gap 13% low and 23% (31 cases, and 1 with no value). Over amorphous materials of all sorts, they were 1% high and 2% for 50 bond lengths, and 1% high and 13% for 53 coordination numbers. No formation energy or thermal conductivity was compared. Those cases had ε∞ from VASP's finite field at one k-point, so the index and κ with our DFT code's ε∞ haven't been compared with measurements.", "properties": {"density": {"bar": "met", "least_change_taken_as_resolved": "12%"}, "Young's modulus": {"bar": "missed, with an error in a change of 21% (23% among films), against a bar of 11% and 64% for predicting no change", "least_change_taken_as_resolved": "26%"}, "refractive index": {"bar": "missed, with an error in a change of 4.1% among films, against a bar of 3.5% and 19% for predicting no change", "least_change_taken_as_resolved": "7%"}, "dielectric constant κ": {"bar": "missed, with an error in a change of 37% (45% among films), against a bar of 15% and 90% for predicting no change", "least_change_taken_as_resolved": "57%"}, "mean bond length": {"bar": "missed, with an error in a change of 2.7% among films, against a bar of 2% and 22% for predicting no change", "least_change_taken_as_resolved": "4%"}, "mean coordination number": {"bar": "missed, with an error in a change of 13% (15% among films), against a bar of 10% and 69% for predicting no change", "least_change_taken_as_resolved": "17%"}}}, "atoms_in_the_cell": {"Ge": 11, "In": 8, "O": 62, "Sn": 10, "Zn": 8}, "density_g_per_cm3": 5.714, "youngs_modulus_gpa": 86.232, "mean_coordination": 5.027, "mean_bond_length_angstrom": 1.996, "formation_energy_ev_per_atom": -1.72, "static_dielectric_constant": 14.124, "refractive_index": 1.997, "bulk_modulus_gpa": 77.519, "shear_modulus_gpa": 32.798, "electronic_dielectric_constant": 3.832, "hse06_gap_between_levels_at_gamma_ev": 2.715, "failures": [], "structure_from_the_learned_potential": {"cubic_cell_side_angstrom": 10.89, "positions_angstrom": {"Ge": [[0.423, 4.926, 1.164], [6.821, 4.333, 10.237], [6.165, 3.794, 5.713], [2.557, 3.879, 10.185], [7.946, 6.381, 5.538], [9.618, 2.001, 4.707], [0.816, 6.992, 5.659], [0.107, 0.729, 0.141], [2.345, 4.958, 3.912], [5.125, 10.456, 7.178], [1.449, 8.53, 8.474]], "In": [[9.552, 7.57, 3.008], [6.806, 7.248, 8.036], [3.775, 7.616, 6.376], [10.57, 8.133, 10.83], [2.701, 0.908, 8.921], [8.459, 10.615, 1.565], [8.382, 10.352, 8.52], [0.099, 0.533, 7.099]], "O": [[9.576, 3.13, 3.415], [7.378, 8.059, 5.846], [9.779, 1.526, 1.138], [1.986, 3.708, 5.116], [6.793, 10.683, 6.783], [8.916, 7.472, 1.019], [2.038, 9.724, 3.819], [3.858, 9.771, 6.19], [10.671, 8.177, 8.782], [9.589, 4.708, 1.127], [7.132, 3.074, 7.039], [6.753, 0.474, 9.497], [6.146, 10.366, 3.962], [4.545, 3.659, 6.322], [6.741, 4.095, 1.102], [5.0, 7.92, 10.78], [0.139, 8.723, 2.008], [0.737, 1.33, 9.576], [1.252, 3.571, 0.437], [1.498, 0.386, 1.225], [9.796, 10.238, 10.754], [3.394, 2.378, 10.262], [2.48, 4.385, 8.473], [5.162, 9.099, 8.285], [0.137, 5.613, 6.375], [5.496, 3.777, 9.254], [6.376, 5.509, 5.216], [6.424, 3.17, 4.122], [4.206, 1.095, 4.579], [9.326, 1.266, 8.167], [9.392, 9.95, 6.651], [7.362, 1.465, 1.991], [8.782, 6.047, 4.087], [0.982, 5.175, 2.829], [8.137, 3.293, 9.81], [1.766, 8.833, 10.635], [4.486, 1.106, 7.705], [7.014, 6.045, 9.924], [3.613, 5.107, 0.102], [6.761, 9.512, 0.954], [4.55, 7.991, 4.404], [5.023, 6.412, 7.415], [1.63, 10.229, 8.015], [6.234, 6.985, 2.219], [10.646, 3.982, 8.542], [8.121, 1.11, 4.752], [1.712, 8.101, 6.677], [8.171, 5.839, 7.182], [1.776, 1.964, 7.099], [7.508, 8.608, 9.454], [2.746, 7.34, 8.791], [3.953, 4.918, 3.228], [4.011, 10.11, 2.139], [3.031, 7.587, 1.804], [3.871, 10.719, 10.361], [0.02, 0.785, 4.918], [10.018, 2.977, 6.15], [2.349, 6.435, 4.899], [10.67, 8.024, 4.757], [0.921, 6.311, 0.2], [8.914, 9.618, 3.436], [4.598, 2.17, 2.023]], "Sn": [[2.964, 7.073, 10.765], [2.023, 9.374, 1.801], [5.598, 9.837, 10.149], [4.015, 9.988, 4.197], [7.037, 7.471, 0.46], [8.958, 3.226, 7.958], [8.572, 3.093, 1.706], [7.888, 10.02, 5.2], [5.878, 1.431, 3.391], [0.963, 3.884, 6.986]], "Zn": [[3.503, 1.058, 0.959], [5.288, 6.288, 3.759], [3.255, 2.229, 5.766], [6.022, 2.031, 8.575], [0.149, 9.881, 4.228], [4.878, 8.343, 2.031], [4.734, 4.032, 1.656], [4.347, 4.728, 7.969]]}}, "structure_relaxed_by_dft": {"cubic_cell_side_angstrom": 10.87, "positions_angstrom": {"Ge": [[0.406, 4.928, 1.153], [6.787, 4.325, 10.223], [6.146, 3.779, 5.709], [2.535, 3.878, 10.161], [7.968, 6.345, 5.551], [9.591, 2.017, 4.695], [0.818, 6.994, 5.641], [0.107, 0.739, 0.13], [2.334, 4.949, 3.892], [5.127, 10.427, 7.183], [1.459, 8.522, 8.447]], "In": [[9.549, 7.546, 2.995], [6.809, 7.244, 8.02], [3.784, 7.576, 6.32], [10.539, 8.121, 10.786], [2.705, 0.917, 8.894], [8.448, 10.585, 1.569], [8.399, 10.338, 8.551], [0.095, 0.54, 7.094]], "O": [[9.533, 3.143, 3.393], [7.392, 8.026, 5.867], [9.768, 1.528, 1.144], [1.966, 3.701, 5.093], [6.798, 10.65, 6.792], [8.906, 7.454, 1.016], [2.041, 9.701, 3.818], [3.889, 9.722, 6.172], [10.649, 8.172, 8.737], [9.551, 4.708, 1.11], [7.103, 3.056, 7.038], [6.747, 0.466, 9.511], [6.142, 10.34, 3.967], [4.516, 3.661, 6.305], [6.715, 4.097, 1.112], [4.98, 7.902, 10.778], [0.12, 8.744, 1.99], [0.735, 1.328, 9.534], [1.244, 3.559, 0.452], [1.492, 0.393, 1.227], [9.766, 10.229, 10.701], [3.381, 2.38, 10.244], [2.46, 4.391, 8.45], [5.166, 9.081, 8.305], [0.133, 5.617, 6.363], [5.463, 3.762, 9.247], [6.383, 5.493, 5.22], [6.406, 3.17, 4.108], [4.199, 1.095, 4.575], [9.294, 1.291, 8.143], [9.39, 9.93, 6.655], [7.343, 1.452, 1.973], [8.794, 6.021, 4.089], [0.959, 5.207, 2.822], [8.11, 3.278, 9.808], [1.761, 8.825, 10.605], [4.487, 1.106, 7.689], [6.982, 6.034, 9.9], [3.6, 5.098, 0.104], [6.752, 9.485, 0.972], [4.563, 7.966, 4.344], [5.023, 6.411, 7.411], [1.648, 10.221, 7.982], [6.237, 6.924, 2.201], [10.627, 3.987, 8.544], [8.099, 1.109, 4.75], [1.726, 8.095, 6.654], [8.174, 5.779, 7.2], [1.765, 1.972, 7.082], [7.526, 8.577, 9.453], [2.749, 7.318, 8.768], [3.946, 4.894, 3.211], [4.011, 10.077, 2.125], [2.996, 7.553, 1.809], [3.845, 10.698, 10.347], [0.02, 0.805, 4.906], [9.98, 3.016, 6.131], [2.361, 6.422, 4.894], [10.654, 8.021, 4.733], [0.911, 6.302, 0.174], [8.892, 9.592, 3.439], [4.59, 2.156, 2.019]], "Sn": [[2.968, 7.068, 10.74], [2.019, 9.358, 1.796], [5.578, 9.827, 10.168], [4.018, 9.974, 4.183], [7.026, 7.457, 0.456], [8.93, 3.257, 7.945], [8.542, 3.085, 1.678], [7.886, 9.999, 5.21], [5.876, 1.424, 3.386], [0.948, 3.888, 6.967]], "Zn": [[3.475, 1.069, 0.96], [5.315, 6.228, 3.746], [3.237, 2.225, 5.752], [6.024, 2.017, 8.577], [0.145, 9.888, 4.203], [4.852, 8.274, 2.076], [4.708, 4.017, 1.628], [4.338, 4.728, 7.959]]}}, "run_times": ["r²SCAN response to a field in our DFT code, 4 runs (99 to 104 atoms): 28 to 33 s each on one H100."]}